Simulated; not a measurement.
{"title": "The resistivity that dilute Ti adds to Ni2Si", "method": "Plane-wave PAW DFT in our DFT code, at 570 eV with a Fermi–Dirac smearing of 0.1 eV. In a small cell of 72 sites, r²SCAN relaxed each defect from one or more shaken starts with no symmetry, and the lowest end was searched for lower electronic and magnetic states in each functional but LAK, which is run without spin, and only where r²SCAN finds no moment. A moment that gains under 0.01 eV is dropped. That form, and up to two within 0.2 eV of it, were then relaxed with their symmetry held in a large cell of 192 sites at the crystal's own lattice, which chose between them. The resistivity is that of a lone defect in the infinite metal, to all orders in the large cell's self-consistent potential (on 3×3×3 k-points), and is averaged over its equivalent sites and orientations. One at.% is one defect for each 100 of the crystal's atoms. PBEsol, RPBE and LAK take the same structure, scaled to their own volume of the crystal. It's the cold, dilute limit, with no phonons, clusters or Kondo effect, and with no spin–orbit coupling unless that is named.", "our tests": "In our r²SCAN tests on about ten symmetric defects in six good metals, a denser mesh or a smearing of 0.04 eV changed the resistivity by at most 2%, and a cell of half the size by at most 4% (or 5% for one very weak scatterer). On 28 impurities' places, about twice as many fresh starts of the same kinds found nothing lower by more than about 0.01 eV, but other kinds of start often did. The functionals' spread is no bound on the error. Where H, B, C, N, O, F, P, S, Cl or Ar stands for a host atom, it was also searched from farther off that site. That found a lower form or pair at about one site in five, as their records say. Other guests had that search only in a few roomy hosts. About 600 of the searched sites also had a wider search in VASP, which led to a still lower form or pair at about 4% of them, so some of the rest probably have one too.", "lab check": "This method passed its lab check on elemental metals. The main method differed from the measured residual resistivities of 67 solutes and vacancies, in 12 elemental metals, by 30% on average, where our limit for passing is 35%. The 6 vacancies were off by a factor of 1.6 on average (5 too high), and the 12 solutes in cobalt by a factor of 1.6 on average (11 too low). The worst was a magnetic solute, too low by a factor of 4.9 in r²SCAN, but within a quarter in three other functionals. The main method differed from 6 less certain values, among them Ru's only two, by a factor of 2.3 on average. We found no measurement for Rh, Ir or a compound.", "host": {"formula": "Ni2Si", "structure": "δ phase", "space group": "Pnma (62)", "a, b and c in r²SCAN, Å": [4.929, 3.699, 7.012]}, "defects": [{"defect": "Ti on the Si site", "the added resistivity in the dilute limit, in µΩ·cm per at.%, as a mean over directions": {"r²SCAN": 20.4, "PBEsol": 20.4, "RPBE": 20.1, "LAK": 20.4}, "the methods' range, as % of their mean": 1, "that resistivity along each axis, in r²SCAN": {"a": 20.1, "b": 19.3, "c": 21.8}, "that resistivity from the small cell, in r²SCAN": {"relaxed": 19.4, "with the host's atoms left on their sites": 16.5}, "the relaxed defect, in r²SCAN": {"nearest atoms' distances from it, Å (and those of their sites in the perfect crystal)": ["2 Ni at 2.38 (2.29)", "2 Ni at 2.39 (2.27)", "1 Ni at 2.43 (2.27)", "1 Ni at 2.43 (2.36)", "1 Ni at 2.47 (2.43)", "1 Ni at 2.55 (2.53)", "2 Ni at 2.67 (2.66)", "1 Si at 2.97 (3.05)"], "largest move of a host atom, Å": 0.16, "distance from the site's middle, Å": 0.16, "swelling of the crystal at a fixed number of sites, Å³, from the stress": 4.2, "Bader charge, e": 1.42, "host atoms' median Bader charges, e": {"Si": 0.56}}, "search": {"starts": 1}}, {"defect": "Ti on the Ni site 4c (number 1)", "the added resistivity in the dilute limit, in µΩ·cm per at.%, as a mean over directions": {"r²SCAN": 42.0, "PBEsol": 42.6, "RPBE": 42.3, "LAK": 42.3}, "the methods' range, as % of their mean": 1, "that resistivity along each axis, in r²SCAN": {"a": 42.3, "b": 41.3, "c": 42.4}, "that resistivity from the small cell, in r²SCAN": {"relaxed": 40.9, "with the host's atoms left on their sites": 39.1}, "the relaxed defect, in r²SCAN": {"nearest atoms' distances from it, Å (and those of their sites in the perfect crystal)": ["2 Si at 2.52 (2.34)", "1 Ni at 2.56 (2.50)", "2 Ni at 2.56 (2.51)", "1 Ni at 2.56 (2.57)", "1 Si at 2.58 (2.36)", "2 Si at 2.62 (2.53)", "1 Ni at 2.64 (2.59)", "2 Ni at 2.69 (2.72)", "1 Ni at 2.75 (2.64)"], "largest move of a host atom, Å": 0.25, "swelling of the crystal at a fixed number of sites, Å³, from the stress": 8.1, "Bader charge, e": 1.39, "host atoms' median Bader charges, e": {"Si": 0.56}}, "search": {"starts": 1}}, {"defect": "Ti on the Ni site 4c (number 2)", "the added resistivity in the dilute limit, in µΩ·cm per at.%, as a mean over directions": {"r²SCAN": 42.5, "PBEsol": 43.1, "RPBE": 43.5, "LAK": 42.7}, "the methods' range, as % of their mean": 2, "that resistivity along each axis, in r²SCAN": {"a": 40.1, "b": 38.5, "c": 48.9}, "that resistivity from the small cell, in r²SCAN": {"relaxed": 42.5, "with the host's atoms left on their sites": 42.6}, "the relaxed defect, in r²SCAN": {"nearest atoms' distances from it, Å (and those of their sites in the perfect crystal)": ["1 Si at 2.46 (2.15)", "2 Si at 2.50 (2.38)", "2 Ni at 2.53 (2.50)", "1 Si at 2.53 (2.27)", "2 Ni at 2.62 (2.60)", "1 Ni at 2.62 (2.69)", "2 Ni at 2.65 (2.68)", "1 Si at 2.71 (2.68)", "1 Ni at 2.73 (2.73)"], "largest move of a host atom, Å": 0.34, "distance from the site's middle, Å": 0.14, "swelling of the crystal at a fixed number of sites, Å³, from the stress": 7.6, "Bader charge, e": 1.32, "host atoms' median Bader charges, e": {"Si": 0.56}}, "search": {"starts": 1}}], "where it sits": {"about": "Each place's energy over the lowest one's, in eV, with any host atom that it replaces returned to the crystal. Vibrations are left out, and this doesn't say how much dissolves. The energies depend on the host's chemical potentials, and are given at the two outer bounds, where one of its own point defects costs nothing. A compound that forms a second phase first can stop an eV or more short of either. A functional is left out if those defects lack it, or if in it they would form by themselves. A place that is lowest at both bounds is lowest at any composition, and otherwise these don't settle it.", "at the bound that is rich in Ni": {"on the Si site": {"r²SCAN": 0.0, "PBEsol": 0.0, "RPBE": 0.0}, "on the Ni site 4c (number 1)": {"r²SCAN": 1.41, "PBEsol": 1.4, "RPBE": 1.17}, "on the Ni site 4c (number 2)": {"r²SCAN": 1.94, "PBEsol": 1.87, "RPBE": 1.64}}, "at the bound that is rich in Si": {"on the Si site": {"r²SCAN": 1.94, "PBEsol": 1.86, "RPBE": 1.9}, "on the Ni site 4c (number 1)": {"r²SCAN": 0.0, "PBEsol": 0.0, "RPBE": 0.0}, "on the Ni site 4c (number 2)": {"r²SCAN": 0.52, "PBEsol": 0.47, "RPBE": 0.48}}, "halfway between those": {"on the Si site": {"r²SCAN": 0.26, "PBEsol": 0.23, "RPBE": 0.37}, "on the Ni site 4c (number 1)": {"r²SCAN": 0.0, "PBEsol": 0.0, "RPBE": 0.0}, "on the Ni site 4c (number 2)": {"r²SCAN": 0.52, "PBEsol": 0.47, "RPBE": 0.48}}}, "series": ["The resistivity of Ti in place of an atom in conductors for wiring", "The resistivity of foreign atoms on the Si site of Ni2Si", "The resistivity of foreign atoms on the Ni site 4c (number 1) of Ni2Si", "The resistivity of foreign atoms on the Ni site 4c (number 2) of Ni2Si"], "structures, in r²SCAN": {"crystal": {"primitive vectors, Å": [[0.0, -3.699, 0.0], [-4.9287, 0.0, 0.0], [0.0, 0.0, -7.0117]], "atoms, Å": ["Si -1.0332 -2.7742 -6.2098", "Si -3.8955 -0.9247 -0.8019", "Si -3.4975 -2.7742 -4.3077", "Si -1.4312 -0.9247 -2.7039", "Ni -0.2097 -2.7742 -1.4455", "Ni -4.719 -0.9247 -5.5661", "Ni -2.6741 -2.7742 -2.0603", "Ni -2.2546 -0.9247 -4.9514", "Ni -0.8422 -2.7742 -3.9257", "Ni -4.0865 -0.9247 -3.086", "Ni -3.3066 -2.7742 -6.5918", "Ni -1.6221 -0.9247 -0.4198"], "supercell, in primitive vectors": [[0, 0, 2], [2, 2, 1], [-2, 2, -1]]}, "Ti on the Si site": {"place in the crystal, Å": [-1.033, -2.774, -6.21], "nearest atoms, from there": ["Ti 0.139 0 -0.079", "Ni -2.314 0 -0.374", "Ni 0.137 0 2.353", "Ni -0.61 -1.928 -1.261", "Ni -0.61 1.928 -1.261", "Ni 1.267 -1.952 0.713", "Ni 1.267 1.952 0.713", "Ni 0.844 0 -2.402", "Ni -1.198 -1.893 1.244", "Ni -1.198 1.893 1.244", "Ni 2.666 0 -0.397", "Si 2.375 0 1.871", "Si -2.351 0 1.906", "Si 1.986 -1.839 -1.567", "Si 1.986 1.839 -1.567", "Ni -1.626 0 -2.821", "Si -0.009 -3.727 0.002", "Si -0.009 3.727 0.002", "Si -2.877 -1.851 -1.6", "Si -2.877 1.851 -1.6", "Si -0.42 -1.87 3.516", "Si -0.42 1.87 3.516", "Si -0.403 -1.854 -3.535", "Si -0.403 1.854 -3.535", "Ni 1.86 -1.85 3.143", "Ni 1.86 1.85 3.143"]}, "Ti on the Ni site 4c (number 1)": {"place in the crystal, Å": [-0.21, -2.774, -1.446], "nearest atoms, from there": ["Ti -0.05 0 0.018", "Si 1.469 -1.907 0.653", "Si 1.469 1.907 0.653", "Ni -0.697 0 -2.464", "Ni 2.511 0 -0.615", "Ni -1.532 -1.83 1.031", "Ni -1.532 1.83 1.031", "Ni -2.532 0 -0.604", "Si -1.018 0 2.409", "Si -1.304 -1.895 -1.289", "Si -1.304 1.895 -1.289", "Ni 1.033 -1.85 -1.608", "Ni 1.033 1.85 -1.608", "Ni 1.992 0 1.858", "Si 1.596 0 -2.827", "Ni 0.415 -1.789 2.767", "Ni 0.415 1.789 2.767", "Ni 0.001 -3.626 0.042", "Ni 0.001 3.626 0.042", "Ni -3.215 0 1.849", "Ni 3.678 -1.863 1.034", "Ni 3.678 1.863 1.034", "Si -3.77 -1.867 0.639", "Si -3.77 1.867 0.639", "Si 3.719 -1.852 -1.269", "Si 3.719 1.852 -1.269", "Si -3.281 0 -2.858"]}, "Ti on the Ni site 4c (number 2)": {"place in the crystal, Å": [-0.842, -2.774, -3.926], "nearest atoms, from there": ["Ti 0.017 0 -0.141", "Si -0.642 -1.934 1.302", "Si -0.642 1.934 1.302", "Ni 0.617 0 2.414", "Si 2.543 0 -0.34", "Ni -1.404 -1.881 -1.072", "Ni -1.404 1.881 -1.072", "Si -0.057 0 -2.595", "Ni 1.672 -1.831 0.816", "Ni 1.672 1.831 0.816", "Ni -1.826 0 1.871", "Si -2.686 0 -0.385", "Ni 1.05 -1.881 -1.651", "Ni 1.05 1.881 -1.651", "Ni -2.38 0 -2.637", "Ni 2.414 0 -2.661", "Ni 3.095 0 1.921", "Ni -0.011 -3.703 0.009", "Ni -0.011 3.703 0.009", "Ni -3.227 -1.857 0.834", "Ni -3.227 1.857 0.834", "Si 1.853 -1.853 3.117", "Si 1.853 1.853 3.117", "Ni -0.772 -1.856 3.55", "Ni -0.772 1.856 3.55", "Ni -0.77 -1.897 -3.552", "Ni -0.77 1.897 -3.552"]}}, "run_times": ["r²SCAN relaxation of the perfect crystal in our DFT code (12 atoms): 24 s on 8 vCPUs (AMD EPYC).", "r²SCAN relaxations from several starts, without symmetry, in our DFT code, 3 runs (72 atoms): 553 to 1,344 s each on 16 vCPUs (AMD EPYC, AMD EPYC 9755, Intel Xeon).", "r²SCAN search for lower electronic states in our DFT code, 3 runs (72 atoms): 542 to 1,416 s each on 16 vCPUs (AMD EPYC, Intel Xeon).", "PBEsol stresses of the perfect crystal, for its volume, in our DFT code (12 atoms): 58 s on 8 vCPUs (AMD EPYC).", "PBEsol search for lower electronic states in our DFT code (72 atoms): 480 s on 16 vCPUs (Intel Xeon 6975P-C).", "RPBE stresses of the perfect crystal, for its volume, in our DFT code (12 atoms): 58 s on 8 vCPUs (AMD EPYC).", "RPBE search for lower electronic states in our DFT code, in which at least one calculation stopped for want of memory, 3 runs: 404 to 1,008 s each on 16 vCPUs (AMD EPYC, Intel Xeon).", "RPBE search for lower electronic states in our DFT code, 3 runs (72 atoms): 22 to 32 s each on one H100.", "r²SCAN relaxation in our DFT code, 3 runs (192 atoms): 469 to 704 s each on 16 vCPUs (AMD EPYC, Intel Xeon).", "r²SCAN residual resistivity in our DFT code, 9 runs (72 to 192 atoms): 240 to 982 s each on 16 vCPUs (AMD EPYC, AMD EPYC 9755, Intel Xeon, Intel Xeon 6975P-C, Intel Xeon Platinum 8488C).", "PBEsol residual resistivity in our DFT code, 3 runs (192 atoms): 625 to 1,164 s each on 16 vCPUs (Intel Xeon, Intel Xeon 6975P-C).", "RPBE residual resistivity in our DFT code, 3 runs (192 atoms): 675 to 1,215 s each on 16 vCPUs (AMD EPYC 9755, Intel Xeon, Intel Xeon 6975P-C).", "LAK stresses of the perfect crystal, for its volume, in our DFT code (12 atoms): 73 s on 8 vCPUs (AMD EPYC).", "LAK residual resistivity in our DFT code, 3 runs (192 atoms): 441 to 914 s each on 16 vCPUs (AMD EPYC, AMD EPYC 9755, Intel Xeon).", "r²SCAN single point on the perfect supercell in our DFT code, 2 runs (72 to 192 atoms): 26 to 31 s each on 16 vCPUs (AMD EPYC).", "PBEsol single point on the perfect supercell in our DFT code (192 atoms): 29 s on 16 vCPUs (AMD EPYC).", "RPBE single point on the perfect supercell in our DFT code (192 atoms): 29 s on 16 vCPUs (AMD EPYC).", "r²SCAN stresses of the perfect crystal, for its volume, in our DFT code (12 atoms): 62 s on 8 vCPUs (AMD EPYC).", "PBEsol search for lower electronic states in our DFT code, in which at least one calculation stopped for want of memory, 2 runs: 694 to 2,344 s each on 16 vCPUs (AMD EPYC, Intel Xeon).", "PBEsol search for lower electronic states in our DFT code, 2 runs (72 atoms): 28 to 34 s each on one H100."]}